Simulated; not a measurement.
{"formula": "Ba6Sc2Al4O15", "space_group": "P2/c", "property": "point defect", "of": {"defect": "F on O's site", "site": ["O", "4g", 0.3174, 0.1839, 0.6902]}, "method": {"name": "HSE06 supercell at one k-point, with the atoms held where r²SCAN left them after a search in PBEsol, and corrected for its size", "program": "VASP 6.6.1, with our DFT code for the band gap and the permittivities, and pydefect 0.10.1 for the correction"}, "notes": ["Only the nearest neighbours are listed, so longer bonds may be left out.", "The remaining notes are on the crystal's structure and ground state.", "The gap in r²SCAN is typically 20 to 30% too narrow, by our tests."], "caution": "Some of these results are doubtful; see the notes after them.", "values": {"host_band_gap_eV": 5.37, "stable_charges": null, "transition_levels": [{"charges": "+1/-1", "above_valence_band_eV": null, "below_conduction_band_eV": null}]}, "structure": {"cell": {"a": 7.756, "b": 5.769, "c": 18.067, "beta": 92.02}, "sites": [["Ba", "2e", 0, 0.2347, 0.25], ["Ba", "2f", 0.5, 0.1926, 0.25], ["Ba", "4g", 0.0276, 0.2475, 0.5884], ["Ba", "4g", 0.4987, 0.2533, 0.5806], ["Sc", "4g", 0.2515, 0.2496, 0.4114], ["Al", "4g", 0.2226, 0.2581, 0.7715], ["Al", "4g", 0.2492, 0.2485, 0.0535], ["O", "2e", 0, 0.7205, 0.25], ["O", "4g", 0.0563, 0.2597, 0.1037], ["O", "4g", 0.2366, 0.0038, 0.4965], ["O", "4g", 0.238, 0.4933, 0.9923], ["O", "4g", 0.2444, 0.023, 0.8347], ["O", "4g", 0.2658, 0.4843, 0.3213], ["O", "4g", 0.3174, 0.1839, 0.6902], ["O", "4g", 0.4674, 0.251, 0.0889]], "relaxed_in": "r²SCAN", "starting_structure": "a guess, made by putting other elements into another crystal's structure, and relaxing or resizing it with learned potentials"}, "ground_state": {"method": "r²SCAN", "program": "our DFT code", "energy_above_hull_meV_per_atom": 0, "magnetic_order": "none"}, "notes_on_the_results": {"notes": ["Charges from +1 to −1 were calculated, in a supercell of 108 atoms whose images lie 9.7 Å apart. There, at one mean-value k-point, away from Γ, VASP relaxed 13 defect structures with PBEsol, and then, with r²SCAN, the best at each charge that the defect held. A relaxation stops, often at its first step in the second functional, once it is predicted to gain under 4 meV more in the first or 8 meV in the second, and that gain is counted. One that runs out of steps may have up to 50 meV left. The size correction (after Kumagai and Oba) uses a static permittivity of 15 to 23 by axis. Of three sites it is on the one that is lowest at a charge of +1, by 0.51 and 1.03 eV in PBEsol. Its other charges were started only there, and on another site its levels may differ. Of the eight sites that O has, only three were calculated.", "VASP then ran HSE06 on two of the defect's structures and on the perfect cell, with the atoms held. Those are the states that were stable in r²SCAN or might become so, and the hybrid hasn't tested any other charge. The valence-band top is the perfect cell's highest level, moved by r²SCAN's step from its k-point to the true top, and the gap of 5.4 eV is HSE06's by our DFT code.", "The study in r²SCAN has these doubts. At a charge of −1, but for the move of the conduction-band bottom to HSE06's, electrons are bound hardly more deeply than in the perfect crystal, if at all, and may lie on the host. So that charge isn't counted. Whether a charge more negative than +1 is stable isn't known, since that turns on an energy that this method can't give. The hybrid ran only on its structures, so a level beside a charge of −1 isn't settled here either.", "As the Fermi level rises through the gap, the defect's charge seems to go from +1 to −1. (+1/−1) isn't settled: at a charge of 0, the search for a trapped electron found only one that has at most a quarter of its orbital on any one atom, and whose depth this method can't give. Whatever that state's energy, the charges +1 and −1 cross 4.57 eV above the valence-band top and 0.80 eV below the conduction-band bottom, so the donor level is at least that deep. The charge of −1 may not be stable at all, since the state at a charge of 0 may lie lower.", "Counting from the valence-band top, the study from r²SCAN's energies, in the same gap, has (+1/−1) unsettled at 4.55 eV. Not all of that study's levels are settled.", "At a charge of +1, it has 1 Al at 1.74 Å and 1 Ba at 2.60 Å, where O had 1 Al at 1.72 Å and 1 Ba at 2.50 Å, and lies 0.3 Å off the site. At a charge of −1, it has 2 Al at 1.98 to 2.86 Å and 3 Ba at 2.71 to 2.90 Å, where O had 1 Al at 1.72 Å and 2 Ba at 2.50 to 2.79 Å, and lies 1.7 Å off the site.", "HSE06 often makes so wide a gap too narrow, by a few tenths of an eV or, in the widest, by over 2 eV, so levels may lie further from one edge or both than is given, and one just inside the true gap may be missed."], "on_the_method": {"known_error": "Twenty donors' levels were 0.13 eV from measured ones on average, but the eight deeper than 0.1 eV were 0.3 off and the worst 1.2."}}, "run_times": {"this_property": ["Our DFT code, r²SCAN single point (54 atoms, 12 k-points): 7 s on 16 vCPUs (AMD EPYC).", "Our DFT code, HSE06 single point with band energies (54 atoms, 8 k-points, bands at 1 k-point): 4.2 min on 32 vCPUs (Intel Xeon).", "Our DFT code, r²SCAN single point with band energies (54 atoms, 30 k-points, bands at 4 k-points): 17 s on 16 vCPUs (Intel Xeon).", "Our DFT code, r²SCAN DFPT Γ-point phonons, permittivity and Born charges with their ground state (54 atoms, 12 k-points, further k-points of its own for the field's response): 2.6 min on 16 vCPUs (AMD EPYC).", "pydefect, finite-size charge corrections, 22 runs: 2 to 11 s each on 4 vCPUs (AMD EPYC), summing to 85 s.", "Its runs, timed or not, include those on the perfect crystal, and the semilocal search for the defect's structures."]}}